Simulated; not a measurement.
{"formula": "Fe5GaP", "space_group": "P4/mmm", "property": "Bader charges", "method": {"name": "r²SCAN, with Bader's analysis of the density", "program": "our DFT code", "known_error": "In our tests on over 100 crystals, our DFT code's and VASP's mean charges of an element differed by 0.01 e in the median, and by about 0.3 e at most, in perchlorates, where our DFT code's match a calculation with all the electrons."}, "notes": ["Sites are numbered by element in the order of the structure's list, and are given only where an element's atoms differ by 0.05 e or more.", "A Bader charge is not an oxidation state: in a salt it's usually smaller, and in an alloy it also counts how the atoms share the space.", "Our own script averages the atoms' charges, and gives any maximum of the density on a bond between two like atoms of a non-metal or metalloid to those atoms.", "Electrons between the atoms, as in an electride, count as an atom's unless the density has a maximum there.", "The remaining notes are on the crystal's structure and ground state.", "r²SCAN puts the magnetic metals Cr, Fe and Co too low in energy beside many of their compounds, so one that has been made can seem unstable, most of all where that element is among its competing phases.", "r²SCAN can give a metal moments that are too large, or that the real one lacks, and can choose the wrong order."], "structure": {"cell": {"a": 3.64, "c": 6.548}, "sites": [["Fe", "1a", 0, 0, 0], ["Fe", "4i", 0, 0.5, 0.2817], ["Ga", "1c", 0.5, 0.5, 0], ["P", "1b", 0, 0, 0.5]], "relaxed_in": "r²SCAN", "starting_structure": "a calculated one from the Open Quantum Materials Database"}, "values": {"mean_charges_e": {"Fe": 0.21, "Ga": -0.09, "P": -0.98}, "charges_of_unlike_sites_e": {"Fe1": 0.08, "Fe2": 0.25}, "mean_basin_volumes_Å3": {"Fe": 11.6, "Ga": 13.1, "P": 15.5}}, "ground_state": {"method": "r²SCAN", "program": "our DFT code", "energy_above_hull_meV_per_atom": 79, "magnetic_order": "antiferromagnetic"}, "run_times": {"this_property": ["Our DFT code, r²SCAN single point with Bader charges (14 atoms, 512 k-points, spin-polarised): 29 s on 16 vCPUs (Intel Xeon)."]}}